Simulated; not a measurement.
{"formula": "CuZnP", "space_group": "C2", "property": "band gap", "method": {"name": "HSE06, without phonons or spin–orbit coupling, but for the values that name the coupling", "program": "dft", "known_error": "In our tests on 80 compounds of Cu or Ag, HSE06 missed the measured gap by 0.35 eV on average, and was usually too narrow."}, "notes": ["HSE06's band edges were sought on its k-mesh, at points where the ground state's bands lie at or near their edges, and where its own levels pointed to a narrower gap. So a place that symmetry doesn't fix is usually taken from those bands, and is only rough.", "The change that spin–orbit coupling makes to the gap is from HSE06 made self-consistent with it.", "Coordinates of k are in the reciprocal axes of the conventional cell."], "caution": "The crystal's structure or ground state is in some doubt; see the notes after the results.", "structure": {"cell": {"a": 6.956, "b": 4.155, "c": 6.909, "beta": 110.96}, "sites": [["Cu", "4c", 0.1323, 0, 0.4102], ["Zn", "4c", 0.105, 0.3925, 0.8569], ["P", "4c", 0.2277, 0.8659, 0.7564]], "relaxed_in": "r²SCAN", "starting_structure": "a calculated one from the Alexandria database"}, "values": {"band_gap_eV": 0.27, "gap_type": "indirect", "valence_top_at": "near k = (0, 0.19, 0)", "conduction_bottom_at": "zone-boundary point k = (1, 0, 0)", "least_direct_gap_eV": 1.53, "least_direct_gap_at": "zone-boundary point k = (0, 0, 0.5)", "band_gap_with_spin_orbit_eV": 0.26, "least_direct_gap_with_spin_orbit_eV": 1.53}, "ground_state": {"method": "r²SCAN", "program": "dft", "energy_above_hull_meV_per_atom": 70, "band_gap_eV": 0.0, "magnetic_order": "none"}, "notes_on_the_results": {"notes": ["The remaining notes are on the crystal's structure and ground state.", "Started from a learned potential's guess instead, DFT relaxes the crystal into another form, with space group R-3m and 14.89 Å³ per atom, which is 4 meV per atom lower.", "The ground state's bands, in r²SCAN, touch or overlap only slightly, and that functional can close a real gap."]}, "run_times": {"this_property": ["HSE06 single point with band energies (6 atoms, 196 k-points, bands at 4 k-points): 42 s on 16 vCPUs (Intel Xeon).", "r²SCAN+SOC single point with band energies (6 atoms, 288 k-points, with a search for the band edges over many further k-points): 26 s on 16 vCPUs (Intel Xeon).", "HSE06+SOC single point with band energies (6 atoms, 196 k-points, bands at 2 k-points): 8.8 min on 16 vCPUs (Intel Xeon).", "Together these used 2.6 vCPU-hours."]}}